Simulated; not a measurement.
{"material": "ZrO2 with Al on 6.25% of the cation sites, Sc on 6.25% of the cation sites and compensating vacancies on 3.12% of the O sites, stress-free", "series": ["ZrO2 with 2 X on cation sites, 2 Sc on cation sites and 2 anion vacancies, in a cell of 32 formula units, stress-free: the element X changes", "ZrO2 with 2 Al on cation sites, 2 X on cation sites and 2 anion vacancies, in a cell of 32 formula units, stress-free: the element X changes", "Fluorite oxides with 2 Al on cation sites, 2 Sc on cation sites and 2 anion vacancies, in a cell of 32 formula units, stress-free: the host changes", "ZrO2 with n Al on cation sites, n Sc on cation sites and n anion vacancies, in a cell of 32 formula units, stress-free: the number n changes"], "method": "Plane-wave PAW DFT in our DFT code, with static nuclei, in a neutral periodic cell of 32 formula units, Zr28Al2Sc2O62. Structures were searched with the learned potential PET-MAD, which also proposed the steps, and relaxed on r²SCAN+rVV10's forces at the k-point (¼, ¼, ¼). Values in r²SCAN, PBEsol and LDA are each relaxed again in that functional, on its own lattice, and HSE06's are single points on the r²SCAN+rVV10 structures. Energies, gaps and charges are taken on four k-points that include Γ, after a search for lower electronic states, which also tries spin in the main method, and in the others if the gap is narrow. A gap is between the last filled and the first empty level there, a defect's included. The smooth cutoff is centred at 570 eV, or 510 eV in HSE06. The cell's edges are free and its angles held. The polar phase's long axis is a, its polar and spacer layers alternate along b, and its polar axis is c. Space groups are those of the pure oxides. The starting state was tested for a plateau by relaxing its atoms further, towards 0.001 eV/Å, and then its cell if they moved, and any fall of over 0.5 meV per formula unit was kept. The reversed states and any minimum on a route weren't tested so. The cations are in one fixed quasi-random arrangement. Coordinations are Hoppe's effective ones, with their weighted bond lengths. The dopants' and vacancies' sites aren't searched again in the reversed state, so it can differ in energy. Uniform reversal is a climbing elastic band on which the rows of anions along c are held in step, as is the ions' net shift along a and b. The atoms are otherwise free. A barrier is its top over the starting state. That top wasn't tested for a second unstable direction, so a lower way may lie beside it. The polarisation is half the charge that a reversal moves along c, by Berry phases. Those phases, and the images' and the reversed state's energies, are at (¼, ¼, ¼). The steepest slope is the field along c at which the band's own path would run downhill throughout. Nothing is relaxed in a field, so it only estimates the intrinsic coercive field. Real films switch by nuclei and moving walls, at lower fields.", "known_errors": ["The checks against measurements give mean differences, for r²SCAN+rVV10 unless another method is named. Our marks were set beforehand. A value's is in brackets, and changes between compositions or stresses have to be within 50% of their size, with 80% going the right way.", "The polarisation by the tetragonal route, against spontaneous ones inferred from Y-doped HfO2 films: 12% off on 3 values (mark 20%). This met our marks.", "That polarisation, against √3 times the remanent one of (111) HfO2 films with Ce, Y or Zr: 2.1 times as large on 5 values (mark 20%); the changes are 46% off; 2 of 2 go the right way. This missed our marks. A remanent value counts only the part of a film that is polar and switches.", "The steepest slope of a uniform reversal's energy against its polarisation, on the route where it's least, against the coercive fields along c of (111) HfO2 films with Ce, Y or Zr: 7.7 times as large on 5 values (mark 50%). This missed our marks. Films switch by nuclei and moving walls.", "Barriers have no measured values. Other dopants weren't checked, nor the effects of vacancies or strain.", "VASP's r²SCAN+rVV10 differs by 4% on 22 barriers (of 74 meV per formula unit on average).", "In undoped crystals, on 24 barriers (of 106 meV per formula unit on average), the differences from the RPA are 5% for r²SCAN+rVV10, 7% for r²SCAN, 5% for PBEsol, 9% for LDA and 12% for HSE06.", "The free path is searched twice, the second time harder, and the lower sound one is kept. ", "Our DFT code warns that the Berry phases' mesh is coarse, but 2×2×4 k-points changed 15 polarisations by 0.3% at most.", "Another quasi-random arrangement of the dopants changed 48 uniform barriers by 11% on average, and 37 meV per formula unit at most."], "doubts": ["Some of these results are doubtful; see the notes after them."], "starting_state": {"r²SCAN+rVV10": {"a_b_c_A": [5.24, 5.054, 5.081], "volume_per_cation_site_A3": 33.64, "by_element": {"Al": {"coordination": 4.8, "bond_A": 1.882, "bader_charge_e": 2.58}, "Zr": {"coordination": 6.4, "bond_A": 2.133, "bader_charge_e": 2.68}, "Sc": {"coordination": 6.5, "bond_A": 2.137, "bader_charge_e": 2.13}, "O": {"coordination": 3.2, "bond_A": 2.114, "bader_charge_e": -1.36}}, "mean_anion_shifts_from_fluorite_A": {"tetragonal_along_a": 0.339, "polar_along_c": 0.206, "antipolar_along_c": 0.235}}, "gap_eV": {"r²SCAN+rVV10": 4.08, "HSE06": 5.21}}, "uniform_reversal": {"by the tetragonal structure": {"motion": "The threefold oxygens go back through their fluorite sites, and the same layers end polar.", "no_band_to_a_reversed_state": "In r²SCAN+rVV10 the reversed state relaxed to a structure nearer to the tetragonal phase. It ended 0.29 Å rms from the pure tetragonal phase, with 1 atom over 0.7 Å from its sites, and 15% of the way to the antipolar phase.", "r²SCAN+rVV10": {"tetragonal_minimum": "a distorted one, in which only 62% of the Hf and Zr that could have eight bonds keep them", "anions'_mean_travel_against_the_cations_A": 0.235, "effective_charge_of_an_anion_over_that_travel_e": -1.99, "images": {"charge_switched_uC_per_cm2": [0.0, 5.9, 10.6, 14.3, 29.6, 39.3, 43.2], "energy_meV_per_formula_unit": [0.0, 4.8, 10.1, 11.7, -7.4, -27.2, -33.5], "largest_force_left_eV_per_A": 0.06}}, "top": {"r²SCAN+rVV10": {"a_b_c_A": [5.219, 5.074, 5.08], "volume_per_cation_site_A3": 33.63, "by_element": {"Al": {"coordination": 4.0, "bond_A": 1.824, "bader_charge_e": 2.58}, "Zr": {"coordination": 6.3, "bond_A": 2.132, "bader_charge_e": 2.69}, "Sc": {"coordination": 6.2, "bond_A": 2.124, "bader_charge_e": 2.12}, "O": {"coordination": 3.1, "bond_A": 2.107, "bader_charge_e": -1.36}}, "mean_anion_shifts_from_fluorite_A": {"tetragonal_along_a": 0.304, "polar_along_c": 0.121, "antipolar_along_c": 0.13}}, "gap_eV": {"r²SCAN+rVV10": 4.39, "HSE06": 5.52}}}, "with the layers changing roles": {"motion": "The spacer layers turn polar as the polar ones turn into spacers. Halfway is the Pbcn structure, or the tetragonal one where the antipolar shift vanishes.", "no_band_to_a_reversed_state": "In r²SCAN+rVV10 the reversed state relaxed to a structure nearer to the tetragonal phase. It ended 0.31 Å rms from the pure tetragonal phase, with 0 atoms over 0.7 Å from its sites, and 10% of the way to the polar phase."}, "across the cation planes": {"motion": "The threefold oxygens go on through a plane of cations, by the Pbcm structure. That moves charge the opposite way to the other two routes.", "no_band_to_a_reversed_state": "In r²SCAN+rVV10 the reversed state relaxed to a structure nearer to the tetragonal phase. It ended 0.26 Å rms from the pure tetragonal phase, with 0 atoms over 0.7 Å from its sites, and 11% of the way to the polar phase."}}, "notes_on_the_results": {"doubts": ["Of two searches for the stress-free polar phase, before any neutral vacancy was added, the less distorted cell was kept, which lay 23% of the way to another phase or variant. The other, at 30%, was 5 meV per formula unit lower in r²SCAN+rVV10.", "In LDA, the polar phase relaxed to a structure nearer to the tetragonal phase. It ended 0.26 Å rms from the pure tetragonal phase, with 0 atoms over 0.7 Å from its sites, and 14% of the way to the antipolar phase."]}, "run_times": ["tighter r²SCAN+rVV10 relaxations of the phases in our DFT code, 12 runs (94 atoms): 55 to 179 s each on 8 vCPUs (Intel Xeon).", "one route's r²SCAN+rVV10 relaxations and elastic bands in our DFT code, with starts and steps from PET-MAD, 3 runs (94 atoms): 346 to 1,139 s each on 8 vCPUs (Intel Xeon).", "r²SCAN+rVV10 single points in our DFT code, with a search for lower electronic states and Bader charges (94 atoms): 1,891 s on 8 vCPUs (Intel Xeon).", "the phases, bands and saddle relaxed again in r²SCAN, in our DFT code, with steps from PET-MAD (94 atoms): 308 s on 8 vCPUs (Intel Xeon).", "tighter r²SCAN relaxations of the phases in our DFT code (94 atoms): 293 s on 8 vCPUs (Intel Xeon).", "r²SCAN single points in our DFT code, with a search for lower electronic states (94 atoms): 359 s on 8 vCPUs (Intel Xeon).", "the phases, bands and saddle relaxed again in PBEsol, in our DFT code, with steps from PET-MAD (94 atoms): 168 s on 8 vCPUs (Intel Xeon).", "tighter PBEsol relaxations of the phases in our DFT code (94 atoms): 297 s on 8 vCPUs (Intel Xeon).", "PBEsol single points in our DFT code, with a search for lower electronic states (94 atoms): 50 s on 8 vCPUs (AMD EPYC).", "the phases, bands and saddle relaxed again in LDA, in our DFT code, with steps from PET-MAD (94 atoms): 354 s on 8 vCPUs (Intel Xeon).", "tighter LDA relaxations of the phases in our DFT code (94 atoms): 427 s on 8 vCPUs (Intel Xeon).", "LDA single points in our DFT code, with a search for lower electronic states (94 atoms): 61 s on 8 vCPUs (AMD EPYC).", "HSE06 single points in our DFT code, with a search for lower electronic states (94 atoms): 36 s on one H100.", "r²SCAN+rVV10 single points in our DFT code, with a search for lower electronic states and Berry phases (94 atoms): 461 s on 8 vCPUs (AMD EPYC 9755).", "r²SCAN+rVV10 single points in our DFT code, with a search for lower electronic states, 2 runs (94 atoms): 165 to 325 s each on 8 vCPUs (AMD EPYC, Intel Xeon)."]}